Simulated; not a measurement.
{"material": "amorphous Mg₄₆Si₄₄Ti₁₀ oxide", "family": "silicate, aluminate and oxynitride glasses", "design": {"Al": 0, "Mg": 46, "Sr": 0, "La": 0, "Y": 0, "Sc": 0, "Ta": 0, "Ti": 10, "nitrogen": 0}, "nominal_atomic_percent": {"Mg": 18.11, "Si": 17.32, "Ti": 3.94, "O": 60.63}, "method": "A learned potential (a NEP fitted to r²SCAN) cooled 16 melts of about 400 atoms from 3784 K at 7 K/ps in LAMMPS. Anions were kept from pairing in the melts, and any percentage of N in the name is of the anions. The densities and neighbours are the potential's, at 300 K, over the 16 that stayed amorphous. The mean coordination counts the anions around a cation, which lie within 2.7 Å of Mg, 2.1 Å of Si and 2.55 Å of Ti. The neighbours are counted in the same way. The rest are means over small cells, which the potential quenched faster. r²SCAN in the DFT code relaxed the atoms without spin, in a cell whose volume the potential had set, and HSE06 was run on the result. A gap lies between a cell's highest filled and lowest empty levels at Γ, so tail and defect states count. The formation energy is from the elements' crystals and O₂ and N₂ molecules, with no correction. The quench is many orders of magnitude faster than any real melt's, and the glass has no hydrogen or pores, so a deposited film may be denser or lighter. This composition may crystallise or unmix when it is really melted.", "check_against_measurements": {"summary": "This method's density was compared with 56 measurements on bulk silicate, aluminate and oxynitride glasses, of which 23 were new after the potential's last refit. It was 4% low on average and 11% low at worst, in the only glass with Ta, and a change between two glasses was off by 3.7% (root mean square). Only one glass had Ti, and every one with nitrogen also had Mg, Sr, Sc, Y or La. The number density is the same quantity over the known mean mass, so it has the same errors. No deposited film was compared, and nor was any gap, formation energy or coordination number.", "properties": {"density": {"bar": "met", "least_change_taken_as_resolved": "8%"}, "number density": {"bar": "met", "least_change_taken_as_resolved": "8%"}}}, "density_g_per_cm3": {"mean": 2.743, "standard_error": 0.012}, "atoms_per_nm3": {"mean": 79.211, "standard_error": 0.364}, "mean_coordination": {"mean": 4.512, "standard_error": 0.008}, "formation_energy_ev_per_atom": {"mean": -2.954, "standard_error": 0.006}, "r2scan_gap_ev": {"mean": 3.212, "standard_error": 0.122}, "hse06_gap_ev": {"mean": 4.58, "standard_error": 0.115}, "each_glass_density_g_per_cm3": [2.709, 2.818, 2.687, 2.749, 2.801, 2.658, 2.737, 2.707, 2.754, 2.719, 2.729, 2.812, 2.795, 2.683, 2.802, 2.724], "neighbours": {"Mg": {"O": {"number": 4.881, "distance_angstrom": 2.089}}, "Si": {"O": {"number": 4.002, "distance_angstrom": 1.635}}, "Ti": {"O": {"number": 5.06, "distance_angstrom": 1.944}}}, "small_cells": {"asked": 6, "relaxed": 6, "with_hse06": 6, "whose_relaxation_ended_early": 0, "with_crystalline_order": 0}, "run_times": ["a learned potential's quench at 7 K/ps in LAMMPS, 4 melts to a run, 4 runs (399 to 401 atoms): 4,148 to 4,260 s each on 4 vCPUs (AMD EPYC).", "a learned potential's quench of 6 small cells in LAMMPS (81 atoms): 193 s on 4 vCPUs (AMD EPYC).", "r²SCAN relaxation, 6 runs (79 to 81 atoms): 20 to 64 s each on 16 vCPUs (AMD EPYC, Intel Xeon).", "r²SCAN single point, 6 runs (79 to 81 atoms): 6 to 14 s each on 16 vCPUs (AMD EPYC, Intel Xeon).", "HSE06 single point, 6 runs (79 to 81 atoms): 17 to 49 s each on 16 vCPUs (AMD EPYC, Intel Xeon)."]}